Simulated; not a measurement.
{"formula": "LiGaSnF6", "space_group": "P312", "property": "Mössbauer parameters", "of": {"nucleus": "119Sn"}, "method": {"name": "r²SCAN", "program": "dft", "known_error": "In our tests its isomer shifts missed 27 measured ones by 0.12 mm/s on average, and its splittings were typically a quarter off, and too large for tin(II)."}, "notes": ["The parameters are for atoms at rest. Velocities are for the γ ray of 23.87 keV. The splitting has the sign of eQVzz, for the excited level's tabulated quadrupole moment Q of −132 mb (Stone, IAEA, INDC(NDS)-0833, 2021).", "The isomer shift is against CaSnO₃ or SnO₂, from the density at the nucleus by a straight line that is fitted to the measured shifts of 27 sites. How well it ranks similar crystals hasn't been tested.", "Spin–orbit coupling is left out, which can move the gradients at and beside Sn. In our tests it moved some heavy elements' by next to nothing, and Bi's in Bi₂Se₃ by over half.", "The remaining notes are on the crystal's structure and ground state.", "The gap of a halide in r²SCAN is typically 25 to 35% too narrow, by our tests."], "values": {"sites": {"Sn": {"isomer_shift_mm_per_s": 4.66, "quadrupole_splitting_mm_per_s": 0.24, "Vzz_1e21_V_per_m2": -2.88, "asymmetry": 0, "Vzz_axis": "along c"}}}, "structure": {"cell": {"a": 5.148, "c": 5.148}, "sites": [["Li", "1a", 0, 0, 0], ["Ga", "1c", "1/3", "2/3", 0], ["Sn", "1f", "2/3", "1/3", 0.5], ["F", "6l", 0.043, 0.3505, 0.2082]], "relaxed_in": "r²SCAN", "starting_structure": "a calculated one from the Alexandria database"}, "ground_state": {"method": "r²SCAN", "program": "dft", "energy_above_hull_meV_per_atom": 23, "magnetic_order": "none"}, "notes_on_the_results": {"notes": ["By Löwdin's projections, Sn's valence shell holds 1.89 s and 0.80 p electrons, of which the p orbital along the axis of Vzz holds 0.29 electrons, and the two across it 0.26 each on average. These counts move charge from anions to cations, so they compare only between sites with like neighbours, and to about 0.03 electron. In our tests an imbalance of under 0.2 electron followed the gradient poorly. In a few test crystals an s electron was worth about +3.6 mm/s of shift, and a p electron −0.4."]}, "run_times": {"this_property": ["r²SCAN single point with electric field gradients (9 atoms, 7×7×7 k-mesh): 6 s on 4 vCPUs (AMD EPYC).", "r²SCAN single point (9 atoms, 7×7×7 k-mesh): 7 s on 4 vCPUs (AMD EPYC).", "Together these used 52 vCPU-seconds."]}}